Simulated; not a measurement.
{"fragment": "H2", "formula": "H2", "covered_by": "Cl*, 10 in the cell, or 8.6 a nm²", "face": "Al₃Sc(111)", "about": "Part of a network of reactions for the thermal atomic layer deposition of Al3Sc on itself. The slab was cut from the crystal at rev-vdW-DF2's lattice (a = 4.094 Å), and is 7.3 Å thick, with its lowest 50% of atoms held and Al and Sc outermost. In rev-vdW-DF2 it had the lowest surface energy of 9 endings of 5 low-index faces that aren't polar, each in its smallest cell, at chemical potentials midway between those of the film's equilibria with its two neighbouring solids. In rev-vdW-DF2's tests of this slab with Cl, CO and an adatom, a finer k-mesh than the energies' moved an energy of adsorption by up to 0.03 eV (2.3%), a wider cell (where the site was the same) by 0.04 eV (2.8%), and more held layers by 0.11 eV (7.6%), where the percentages are of those energies' mean size.", "method": "Plane-wave PAW DFT in our DFT code. rev-vdW-DF2 made the structures and vibrations, from starts that learned potentials proposed, and r²SCAN+rVV10, optB88-vdW and RPBE are single points on those structures. optB88-vdW is close kin to rev-vdW-DF2, so their agreement shows little. RPBE has no dispersion, so it binds large fragments too weakly, to the slab and to each other. A star marks what is adsorbed. Energies are electronic, with no zero-point energy unless they say so. PET-MAD ran with D3 dispersion. The slab is Al48Sc16, with its lowest 32 atoms held, in a cell of 1.16 nm² by 25 Å, with a dipole correction. Its k-mesh is 2×2 shifted for structures and 3×3 shifted for energies, which are extrapolated from a Gaussian smearing of 0.2 eV. Each energy had a search for lower electronic states. rev-vdW-DF2's also tested for a magnet, and the other methods have spin only where it found one. In a bond or a structure the slab's atoms are marked (s) and the layer's (l), and z is from the slab's highest atom under the layer alone. Atoms count as bonded within 1.22 times the sum of their covalent radii plus 0.1 Å, and hollows of different stacking aren't told apart. Wavenumbers are with the slab held still, so by the reduced mass the stretch of a bond to one of its atoms is too low, by up to about half where that atom is much the lighter. The layer is held still too, so the stretch of a heavy atom's bond to one of its light atoms can be several times too low. The layer's copies are spectators, and whatever the equation names is added to them. Every structure has that same count, which stay whole on the slab but are arranged anew, and its energy is taken against the layer alone, as its own search arranged it, which needn't be the lowest way. What is added can squeeze the spectators into the rest of a small cell, which can cost more than on a wide face at this coverage. Only a metal atom that is added, bare or in a complex, may bond to spectators, and not if one of its ligands is their like. Any other bond to one counts as another species, and so as another step. Whether such a layer would form, or last at a process's temperature, isn't tested here.", "the_layer_alone_in_rev-vdW-DF2": {"copies_by_their_bonds": {"Cl to 1 Al and 1 Sc": 10}}, "known_errors": ["Against 9 binding energies of H, O and small molecules on Ru, Rh and Ir, derived from measurements, the mean absolute error was 0.33 eV (29% of the mean size) in rev-vdW-DF2, 0.49 (43%) in r²SCAN+rVV10, 0.33 (29%) in optB88-vdW and 0.29 (25%) in RPBE. In rev-vdW-DF2, all of them were too strong. RPBE's error is mostly that of NH₃ and two alkanes, which it binds too weakly or not at all. In rev-vdW-DF2, 7 differences between them of over 0.2 eV (0.61 on average) were 25% off, and 100% had the right sign. So rev-vdW-DF2 missed our pass mark (0.2 eV and 25%, with differences under 50% off and 85% right in sign). Trends between faces are barely tested. No measured case had a halogen, a precursor or a large ligand, or was on Mo or a compound.", "That check is of clean faces. Among spectators only two values were checked, water's binding among O on Ru and CO's barrier to burning among O on Rh (with 0.44 of a layer, against the measured 0.5), and the mean absolute error was 0.18 eV (20% of the mean size) in rev-vdW-DF2, 0.33 (37%) in r²SCAN+rVV10, 0.18 (21%) in optB88-vdW and 0.27 (30%) in RPBE. These are too few for a pass.", "A lower arrangement may exist. A fragment that is no step's reactant has seldom had such a start.", "Of 161 random states and tops on covered faces, a search twice as long from another seed found one lower by over 0.1 eV for 29 (18%), by 1.12 eV at most, and only a higher one for 25. It found one for 1 of the 2 that had none.", "In 14 random cases with no spin in the narrower cells, VASP's r²SCAN+rVV10 gave the saddles' heights over their two ends within 0.008 eV of this program's on average (1.0% of their mean size), and 0.04 eV at worst."], "search": "The learned potential PET-MAD relaxed 56 starts, and then 32 changes to the lowest. The starts brought the free molecule down onto the layer or into a hole in it, or took its poses from the clean face, so a lower form may lie behind a barrier. Some were set aside, as it left the surface (1 start). Another learned potential relaxed the lowest again. DFT relaxed 5 of the proposed structures.", "reaction": "H2(g) → H2*", "its_energy_eV": {"covered": {"rev-vdW-DF2": -0.06, "r²SCAN+rVV10": -0.05, "optB88-vdW": -0.08, "RPBE": 0.02, "range": "0.10 eV, of values near zero (0.03 eV without RPBE)", "signs": "too near zero to tell"}, "clean": {"rev-vdW-DF2": -0.28, "r²SCAN+rVV10": -0.3, "optB88-vdW": -0.27, "RPBE": -0.09}}, "rise_from_the_clean_face_eV": {"rev-vdW-DF2": 0.22, "r²SCAN+rVV10": 0.25, "optB88-vdW": 0.19, "RPBE": 0.11, "range": "0.14 eV, 73% of their mean size (0.06 eV without RPBE)", "signs": "agree"}, "in_rev-vdW-DF2": {"bonded": "it lies clear of the slab", "bonded_on_the_clean_face": "H to 1 Sc (×2)", "bonds_to_the_slab_Å": "none, and the nearest contact is 4.49 Å", "own_bonds_Å": {"H1–H2": 0.75}, "bader_charge_e": -0.0, "bader_charges_e": {"H1": -0.0, "H2": -0.0}, "work_function_eV": {"the_layer_alone": 5.17, "with_it": 5.17}, "wavenumbers_cm-1": "48i 70 102 137 145 4288", "to_the_nearest_spectators_Å": ["H2–Cl(l) 3.24", "H1–Cl(l) 3.25", "H1–Cl(l) 3.46"], "structure_Å": "H1 0.00 0.00 4.03; H2 -0.67 0.35 4.05; Cl(l) -3.03 0.08 1.85; Cl(l) 1.97 -1.29 1.79; Cl(l) 1.73 1.92 1.73"}, "notes": ["H2* is bound differently on the clean face (H to 1 Sc (×2)), so the two faces' values are of unlike states."], "run_times": ["a search for a fragment's layers with the learned potential PET-MAD (80 atoms): 886 s on 16 vCPUs (AMD EPYC).", "anneals by molecular dynamics, and relaxations with a learned potential, and not DFT (74 atoms): 28 s on one shared H100.", "relaxations with a learned potential, and not DFT, 2 runs (74 to 76 atoms): 1 to 2 s each on one shared H100.", "rev-vdW-DF2 relaxation of a slab in our DFT code, 9 runs (74 to 76 atoms): 23 to 147 s each on 16 vCPUs (AMD EPYC, Intel Xeon).", "rev-vdW-DF2 single point on a slab in our DFT code, with a search for lower electronic states, 4 runs (74 to 76 atoms): 25 to 179 s each on 16 vCPUs (AMD EPYC).", "a search for a fragment's poses with the learned potential PET-MAD (66 atoms): 168 s on 16 vCPUs (AMD EPYC).", "a search for a fragment's poses among spectators with the learned potential PET-MAD (76 atoms): 298 s on 16 vCPUs (AMD EPYC).", "r²SCAN+rVV10 single point on a slab in our DFT code, with a search for lower electronic states, 2 runs (74 to 76 atoms): 76 to 120 s each on 16 vCPUs (AMD EPYC, Intel Xeon).", "optB88-vdW single point on a slab in our DFT code, with a search for lower electronic states, 2 runs (74 to 76 atoms): 51 to 65 s each on 16 vCPUs (Intel Xeon).", "RPBE single point on a slab in our DFT code, with a search for lower electronic states, 2 runs (74 to 76 atoms): 18 to 24 s each on 16 vCPUs (AMD EPYC).", "rev-vdW-DF2 force constants of an adsorbate by finite differences in our DFT code (76 atoms): 141 s on 16 vCPUs (AMD EPYC)."]}